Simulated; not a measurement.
{"formula": "WMoS4", "space_group": "P-3m1", "property": "Seebeck coefficient against doping and temperature", "of": {"carriers": "holes"}, "method": {"name": "Boltzmann equation at a constant relaxation time, on r²SCAN's bands with spin–orbit coupling and without rVV10", "program": "The DFT code and BoltzTraP2 26.3.1", "known_error": "In our tests on 18 doped crystals with gaps under 1 eV in r²SCAN, it missed 76 measured coefficients by 24 μV/K in the median, and nine in ten by under 100. Our checks add no k-points between the lines that a note describes, so a value can occasionally be off by several times what they show, above all where many bands cross near an edge, as in a supercell."}, "notes": ["Each mass is that of one parabolic band with as many holes and the same conductivity or Seebeck coefficient. Those are of the holes alone, and count the undoped crystal's own among them.", "The values without an axis are for grains of all orientations side by side.", "While one sign of carrier conducts, the coefficient depends on how the relaxation time changes with energy, and not on its length. The second set of values has scattering in proportion to the density of states, which in doped crystals missed measurements by more, nearly always falling short, and sometimes had the wrong sign.", "Doping only moves the Fermi level in the static crystal's bands, which is crude at 10²¹ per cm³. Phonon drag and polarons are left out, and whether the crystal can be so doped or so heated isn't calculated."], "caution": "Some of these results are doubtful; see the notes after them.", "structure": {"cell": {"a": 3.172, "c": 24.925}, "sites": [["W", "2d", "1/3", "2/3", 0.1253], ["Mo", "2d", "1/3", "2/3", 0.6247], ["S", "2d", "1/3", "2/3", 0.3128], ["S", "2d", "1/3", "2/3", 0.4377], ["S", "2d", "1/3", "2/3", 0.8121], ["S", "2d", "1/3", "2/3", 0.9374]], "relaxed_in": "r²SCAN+rVV10", "starting_structure": "a calculated one from the Alexandria database"}, "values": {"net_doping_per_cm3": [1e+18, 1e+19, 1e+20, 1e+21], "seebeck_coefficient_microvolt_per_K": {"300 K": [451, 255, 83, 36], "600 K": [533, 336, 154, 62], "900 K": [409, 392, 208, 85]}, "seebeck_coefficient_with_scattering_by_density_of_states_microvolt_per_K": {"300 K": [431, 238, 67, 15], "600 K": [503, 306, 114, 21], "900 K": [505, 344, 151, 29]}, "seebeck_coefficient_by_axis_microvolt_per_K": {"a": {"300 K": [457, 261, 81, 34], "600 K": [531, 333, 147, 61], "900 K": [398, 385, 200, 85]}, "c": {"300 K": [379, 182, 130, null], "600 K": [563, 375, 255, 66], "900 K": [543, 470, 284, 80]}}, "conductivity_over_relaxation_time_1e18_per_ohm_m_s": {"300 K": [0.03, 0.3, 2.9, 32], "600 K": [0.03, 0.3, 2.9, 31], "900 K": [0.039, 0.3, 3.0, 30]}, "conductivity_over_relaxation_time_by_axis_1e18_per_ohm_m_s": {"a": {"300 K": [0.042, 0.42, 4.2, 39], "600 K": [0.042, 0.42, 4.1, 39], "900 K": [0.054, 0.41, 4.1, 38]}, "c": {"300 K": [0.0072, 0.063, 0.24, 16], "600 K": [0.0053, 0.052, 0.58, 16], "900 K": [0.0089, 0.072, 0.85, 15]}}, "undoped_seebeck_coefficient_microvolt_per_K": {"600 K": -110, "900 K": -37}, "undoped_seebeck_coefficient_with_scattering_by_density_of_states_microvolt_per_K": {"600 K": 636, "900 K": 461}, "undoped_seebeck_coefficient_by_axis_microvolt_per_K": {"a": {"600 K": -119, "900 K": -53}, "c": {"600 K": 54, "900 K": 195}}, "undoped_conductivity_over_relaxation_time_1e18_per_ohm_m_s": {"600 K": 0.00066, "900 K": 0.025}, "undoped_conductivity_over_relaxation_time_by_axis_1e18_per_ohm_m_s": {"a": {"600 K": 0.00094, "900 K": 0.035}, "c": {"600 K": 0.0001, "900 K": 0.0048}}, "undoped_carriers_of_each_sign_per_cm3": {"600 K": 1.1e+16, "900 K": 4.4e+17}, "fermi_level_below_the_valence_band_top_eV": {"300 K": [-0.08, -0.01, 0.1, 0.47], "600 K": [-0.2, -0.08, 0.08, 0.46], "900 K": [-0.33, -0.16, 0.05, 0.45]}, "conductivity_mass_in_electron_masses": {"300 K": [0.92, 0.93, 0.98, 0.89], "600 K": [0.95, 0.95, 0.96, 0.91], "900 K": [0.95, 0.95, 0.94, 0.93]}, "seebeck_mass_in_electron_masses": {"300 K": [0.72, 0.71, 0.62, 1.2], "600 K": [0.68, 0.68, 0.68, 1.0], "900 K": [0.71, 0.72, 0.74, 0.99]}, "highest_power_factor_over_relaxation_time_1e10_W_per_m_K2_s": {"300 K": 4.1, "600 K": 12, "900 K": 22}, "doping_at_that_power_factor_per_cm3": {"300 K": 9e+20, "600 K": 9e+20, "900 K": 9e+20}, "seebeck_coefficient_at_that_power_factor_microvolt_per_K": {"300 K": 37, "600 K": 64, "900 K": 90}, "with_a_coefficient_of_at_least_100_microvolt_per_K": {"highest_power_factor_over_relaxation_time_1e10_W_per_m_K2_s": {"300 K": 2.4, "600 K": 8.2, "900 K": 21}, "doping_at_that_power_factor_per_cm3": {"300 K": 3e+19, "600 K": 3e+20, "900 K": 7e+20}, "seebeck_coefficient_at_that_power_factor_microvolt_per_K": {"300 K": 159, "600 K": 102, "900 K": 101}}, "gap_of_these_bands_eV": 0.96}, "ground_state": {"method": "r²SCAN+rVV10", "program": "dft", "energy_above_hull_meV_per_atom": 0, "magnetic_order": "none"}, "notes_on_the_results": {"notes": ["The undoped crystal's own electrons and holes change the coefficient by 10 μV/K or more up to 10¹⁸ per cm³ at 900 K, and the second set's often at heavier doping and lower temperature too. Those values hang on the gap, and on giving electrons and holes the same relaxation time. r²SCAN usually makes a gap too narrow. HSE06 gives these bands a gap of 1.33 eV.", "The bands have a gap of 0.96 eV, against a gap of 0.98 eV without spin–orbit coupling.", "The sums count the calculated bands' states within 1.2 eV of the band edges, with BoltzTraP2's limit on the Fermi function's argument (fd._FD_XMAX) set to 60. For the second set, our script finds the mean squared velocity at each energy in bins of 0.005 meV, on up to eight randomly shifted k-meshes.", "BoltzTraP2 interpolated the bands from 684 k-points that symmetry leaves distinct, and misses further points near the edges by about 1 meV. The crystal's lattice planes lie up to 24.9 Å apart, so each k-point near a band edge was put on a line of 16 across the zone, at right angles to those planes. As a check, the sums were repeated with lines of half as many, and with a Fourier series that is smoother from one line to the next, each time with other random shifts. That changes the given tables of Seebeck coefficients and conductivities by 5% or less, with a coefficient's size taken as at least 86 μV/K and at most 500. Any that it changes by over 5%, or doesn't give, is null, as is an axis's coefficient wherever its conductivity is. So is any mass or power factor that rests on one, or itself changes by over 10%, or whose best doping isn't settled.", "The undoped values hang on the gap, and the coefficient above all on the assumption that electrons and holes have the same relaxation time. At 600 and 900 K the two sets disagree even in its sign, so the bands alone don't settle it. At 600 K they hold only for a perfect crystal, since a real one's defects can outnumber so few carriers. At 300 K so few carriers cross the gap that they aren't given.", "The highest power factor is sought among the dopings of 10¹⁷ to 10²¹ per cm³ that give the coefficient the carriers' own sign, and leave the Fermi level within 0.5 eV of the gap. At 300, 600 and 900 K its coefficient is under 100 μV/K in size, so the carriers' own conduction of heat would leave a poor thermoelectric.", "The remaining notes are on the crystal's structure and ground state.", "The crystal's relaxation moved far from the starting structure.", "At its size, the gap in r²SCAN+rVV10 is typically 20 to 40% too narrow, by our tests, and can be under half the real one."]}, "run_times": {"this_property": ["r²SCAN single point, 2 runs (12 atoms): 4 s (49 k-points) and 21 s (225 k-points) on 4 vCPUs.", "r²SCAN single point with band energies (12 atoms, 144 k-points, bands at 122 k-points): 8 s on 16 vCPUs (AMD EPYC).", "r²SCAN single point with band energies, 2 runs (12 atoms, 144 k-points): 6 s (bands at 21 k-points) and 20 s (bands at 17 k-points) on 4 vCPUs.", "r²SCAN+SOC single point with band energies, 6 runs (12 atoms, 144 k-points): from 11 s (bands at 27 k-points) to 81 s (bands at 204 k-points) on 16 vCPUs, summing to 4.1 min.", "BoltzTraP2, band interpolation and Boltzmann transport, 3 runs (12 atoms, 12 bands): from 24 s (348 irreducible k-points) to 1.9 min (684 irreducible k-points) on 4 vCPUs (AMD EPYC), summing to 3.8 min.", "Together these used 86 vCPU-minutes."]}}